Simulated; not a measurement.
{"formula": "Na2PmSmS4", "space_group": "P2/m", "property": "band gap", "method": {"name": "HSE06, without phonons or spin–orbit coupling", "program": "our DFT code", "known_error": "In our tests on six semiconductors with 4f electrons in the core, HSE06's gap was narrower than the measured one, mostly an edge of absorption, by 0.35 eV on average and by up to 0.6."}, "notes": ["Real 4f levels can lie within the gap, and absorb light below it.", "Coordinates of k are in the reciprocal axes of the conventional cell.", "The remaining notes are on the crystal's structure and ground state.", "Pm and Sm are calculated as trivalent, with their 4f electrons held in the core, so those moments and levels are left out. Their PAW files are pslibrary's, regenerated with an added f projector that was set by agreement with VASP.", "Sm's empty 4f level may really lie below the conduction band, and narrow the gap."], "structure": {"cell": {"a": 7.062, "b": 4.078, "c": 7.043, "beta": 109.53}, "sites": [["Na", "1a", 0, 0, 0], ["Na", "1e", 0.5, 0.5, 0], ["Pm", "1f", 0, 0.5, 0.5], ["Sm", "1g", 0.5, 0, 0.5], ["S", "2m", 0.2461, 0, 0.7337], ["S", "2n", 0.2571, 0.5, 0.267]], "relaxed_in": "r²SCAN", "starting_structure": "a calculated one from the Alexandria database"}, "values": {"band_gap_eV": 3.1, "gap_type": "direct", "valence_top_at": "Γ", "conduction_bottom_at": "Γ", "least_direct_gap_eV": 3.1}, "ground_state": {"method": "r²SCAN", "program": "our DFT code", "energy_above_hull_meV_per_atom": 0, "band_gap_eV": 2.56, "magnetic_order_without_4f_moments": "none"}, "notes_on_the_results": {"notes": ["The conduction bands are as low at the zone-boundary point k = (0.5, 0.5, −0.5), to within 0.01 eV."]}, "run_times": {"this_property": ["Our DFT code, HSE06 single point with band energies (8 atoms, 54 k-points, bands at 5 k-points): 2.4 min on 16 vCPUs (Intel Xeon)."]}}